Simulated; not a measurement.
{"formula": "CaAs", "space_group": "P-62m", "property": "point defect", "of": {"defect": "As vacancy", "site": ["As", "4h", "1/3", "2/3", 0.2171]}, "method": {"name": "HSE06 supercell at one k-point, with the atoms held where r²SCAN+rVV10 left them after a search in PBEsol, and corrected for its size", "program": "VASP 6.6.1, with our DFT code for the band gap and the permittivities, and pydefect 0.10.1 for the correction", "known_error": "This sort of defect wasn't checked systematically, but donors' levels deeper than 0.1 eV were 0.3 eV from measured ones on average, and anion vacancies' 0.5 eV; those tests had no host whose gap r²SCAN closes."}, "notes": ["A shallow level's depth isn't the hybrid's own, since the model takes its mass and permittivity from the study in r²SCAN."], "caution": "Some of these results are doubtful; see the notes after them.", "values": {"host_band_gap_eV": 0.39, "stable_charges": [1, 0], "transition_levels": [{"charges": "+1/0", "above_valence_band_eV": 0.37, "below_conduction_band_eV": 0.02, "kind": "shallow donor"}]}, "structure": {"cell": {"a": 7.831, "c": 5.884}, "sites": [["Ca", "3f", 0.3156, 0, 0], ["Ca", "3g", 0.6496, 0, 0.5], ["As", "2e", 0, 0, 0.2879], ["As", "4h", "1/3", "2/3", 0.2171]], "relaxed_in": "r²SCAN+rVV10", "starting_structure": "a measured one from the Crystallography Open Database"}, "ground_state": {"method": "r²SCAN+rVV10", "program": "our DFT code", "energy_above_hull_meV_per_atom": 0, "magnetic_order": "none"}, "notes_on_the_results": {"notes": ["Charges from +3 to −1 were calculated, in a supercell of 48 atoms whose images lie 9.8 Å apart. There, at one mean-value k-point, away from Γ, VASP relaxed twelve defect structures with PBEsol, and then, with r²SCAN+rVV10, the best at each charge that the defect held. A relaxation stops, often at its first step in the second functional, once it is predicted to gain under 4 meV more in the first or 8 meV in the second, and that gain is counted. One that runs out of steps may have up to 50 meV left. The size correction (after Kumagai and Oba) uses a static permittivity of 9.9 to 18.8 by axis. That permittivity may not be converged. Of two sites it is on the one that is lowest at a charge of +1, by 0.10 eV in PBEsol. Its other charges were started only there, and on another site its levels may differ.", "VASP then ran HSE06 on three of the defect's structures and on the perfect cell, with the atoms held. Those are the states that were stable in r²SCAN or might become so, and the hybrid hasn't tested any other charge. The valence-band top is the perfect cell's highest level, moved by r²SCAN's step from its k-point to the true top, and the gap of 0.4 eV is HSE06's by our DFT code.", "As the Fermi level rises through the gap, the defect's charge goes from +1 to 0. (+1/0) is shallow: no deeper state of its electron was found, and a hydrogen-like model with a calculated band mass of 0.2 free-electron masses binds it by roughly 0.018 eV. No negative state was found to be stable in the gap (though the crossing (+1/−1) lies only 0.10 eV inside the conduction band).", "Counting from the valence-band top, the study from r²SCAN+rVV10's energies, in the same gap, has (+1/0) at 0.32 eV.", "At a charge of +1, its nearest As (at first 2.56 Å away) moves about 0.05 Å outwards, and its 6 nearest Ca (at first 2.97 to 3.04 Å away) move by up to 0.2 Å outwards.", "With so narrow a gap in r²SCAN the bands are far from parabolic, so the band mass is rough, and so is a shallow level's depth.", "The remaining notes are on the crystal's structure and ground state.", "Learned potentials relaxed some other structures of this formula and put them higher, and DFT didn't calculate them, so one may still be lower.", "In r²SCAN+rVV10, a gap as narrow as this crystal's is often half the real one, or less."]}, "run_times": {"this_property": ["Our DFT code, r²SCAN single point, 2 runs (12 atoms): 14 s (36 k-points) and 25 s (441 k-points) on 4 vCPUs (AMD EPYC).", "Our DFT code, r²SCAN single point with band energies (12 atoms, 96 k-points, bands at 65 k-points): 18 s on 16 vCPUs (AMD EPYC).", "Our DFT code, r²SCAN single point with band energies, 2 runs (12 atoms, 96 k-points): 14 s (bands at 6 k-points) and 22 s (bands at 12 k-points) on 4 vCPUs (AMD EPYC).", "Our DFT code, HSE06 single point with band energies (12 atoms, 80 k-points, bands at 2 k-points): 1.9 min on 16 vCPUs (Intel Xeon).", "Our DFT code, r²SCAN single point with band energies (12 atoms, 80 k-points, bands at 4 k-points): 22 s on 4 vCPUs (Intel Xeon).", "Our DFT code, r²SCAN DFPT Γ-point phonons, permittivity and Born charges with their ground state (12 atoms, 96 k-points, 1,400-point k-mesh for the density and further k-points of its own for the field's response): 6.0 min on 16 vCPUs (Intel Xeon).", "pydefect, finite-size charge corrections, 13 runs: 1 to 3 s each on 4 vCPUs (AMD EPYC), summing to 27 s.", "Its runs, timed or not, include those on the perfect crystal, and the semilocal search for the defect's structures."]}}